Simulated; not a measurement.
{"material": "amorphous SiO₂/largely crystalline HfO₂ with an oxide layer of Gd, at 3.6×10¹⁴ cations/cm²", "family": "thinner and thicker dipole layers between amorphous silica and largely crystalline hafnia", "design": {"dopant": "Gd", "codopant": null, "share": 50, "cations": 4}, "added_cations_1e14_per_cm2": {"Gd": 3.63}, "method": "Learned potentials made this structure. NEP89 quenched the two films, and PET-MAD relaxed them, and then, with every mass set to 25 u, melted the middle of the stack at 5000 K, held it at 3200 K for 4.5 ps, cooled it to 1400 K in 9 ps and then to 100 K, and relaxed it. r²SCAN in VASP at 420 eV (PAW, Γ point, dipole correction) then relaxed it for up to 12 steps, towards 0.12 eV/Å. Atoms tagged 0 stayed where the potentials put them, and those tagged 2 moved as one body. A threshold shift is the vacuum step of a blank, which is the same stack with a layer of HfO₂, less this stack's. The learned potential is poor for open 4f shells, so it melted Y in place of Gd, and only the DFT relaxation tells the two apart. There Gd is trivalent, with its 4f electrons held in the core, so their levels are left out of the gap. Our DFT code has no PAW file of Eu, Gd or Yb with 4f in the core, so VASP calculated these cells. The undoped ones are our DFT code's. The blank's layer has as many cations as this one. What HSE06 adds to the blank is taken from a blank with eight. No cell was tested for whether bonds still join the silica to the hafnia.", "check_against_measurements": "At this dose the method failed its check. With La, Al and Y, mean shifts from the blank were 0.165 V off, where predicting no shift gives 0.166, though the three came out in the measured order. From the stack with no layer, which wasn't the check's zero, they were 0.05 V off. The measured values were interpolated or scaled from other doses, and the other elements and quantities are unchecked at this one. Measured with Gd alone, in other stacks: about −0.35 V from a cap of unknown dose, though +0.11 V without the gate's silicon overlayer (Caraveo-Frescas et al., Applied Physics Letters, 2012).", "limits": "There is no silicon channel, gate metal or fixed charge, and the layer was put at the interface by hand. The potentials have no explicit long-range electrostatics. PET-MAD's energies favour large dipoles more than r²SCAN's do, so it probably exaggerates differences between layers. The slab's free faces can set its gap. The melt's height is fixed by an assumed volume for each oxide, which the added thickness mostly repeats.", "note": "This is one small glass. Its step scatters from glass to glass by 0.6 to 1.2 V, depending on the layer, so only the mean of many is a prediction. A state's shares are of its weight inside VASP's PAW spheres, and another division would give other shares.", "zero_of_the_shifts": "The blank only adds HfO₂ to HfO₂, which should shift nothing, yet its vacuum step lies 0.21 ± 0.05 V from that of the stack with no layer, for an unknown cause. So the zero of these shifts is unsure by about that much, and those from the blank were mostly more negative than the measured ones.", "threshold_shift_of_all_cells_V": {"mean": -0.266, "standard_error": 0.08, "cells": 127, "mean_from_the_stack_with_no_layer": -0.051}, "r2SCAN": {"vacuum_step_hafnia_less_silica_eV": -1.865, "slab_gap_eV": 3.823, "highest_filled_state_shares": {"Si": 0.01, "O": 0.96, "Hf": 0.0, "Gd": 0.03}, "lowest_empty_state_shares": {"Si": 0.0, "O": 0.14, "Hf": 0.86, "Gd": 0.0}, "threshold_shift_V": 1.199, "largest_force_left_eV_per_angstrom": 0.073, "dopants": {"Gd": {"effective_coordination_number": 4.76, "oxygen_bond_angstrom": 2.276, "share_of_its_oxygens_on_Si": 0.67, "share_of_its_oxygens_on_Hf": 0.33}}, "Si_O_Si_bridges": 42, "oxygens_on_one_Si": 12, "O_O_bonds": 0}, "structure_from_the_learned_potentials": {"cell_angstrom": [10.5, 10.5, 28.0], "elements": "Si O Si O O O O O O Si O O Si O O O Si O O O Si O O O Si O O O O O Si O Si Si Si Si Si Si O O O O O Si Si O O O Si O O Si O Si Si O O Si O Si O O O O Si O O O O O Si O O O O Hf O O O O Hf O O Hf O Hf Hf O O O O O Hf O Hf O Hf O Hf Hf Hf O Hf O Hf O Hf O Hf O O Hf O O Hf O Hf O O O O O O Hf Hf Hf Hf O O O O Hf O O O O O O O O O Hf O O O Gd O O Gd O Gd O O Gd", "tags": "1101011001111011100000001111101011110001110010010010100110011011100100011222211212221212111121121112121222112221121122111211122112222222111122121111111111", "positions_angstrom": [[9.642, 0.875, 15.426], [2.959, 6.806, 16.819], [9.562, 9.841, 6.567], [10.265, 8.122, 12.13], [8.583, 8.67, 5.959], [9.234, 2.57, 12.397], [1.294, 2.561, 12.545], [3.155, 3.699, 8.122], [9.185, 4.072, 5.862], [3.586, 5.857, 11.56], [1.364, 9.162, 10.108], [10.266, 0.286, 11.299], [7.613, 8.469, 9.725], [2.905, 9.26, 7.855], [3.814, 0.213, 9.614], [5.993, 2.689, 10.428], [2.829, 9.376, 9.47], [1.441, 1.63, 7.558], [7.373, 2.01, 6.042], [2.531, 6.176, 7.572], [7.741, 3.559, 6.493], [5.068, 5.57, 7.852], [2.299, 7.861, 5.632], [6.284, 1.317, 8.313], [2.281, 3.039, 11.381], [1.504, 3.018, 9.93], [9.15, 8.908, 9.893], [3.576, 2.106, 11.354], [7.894, 0.299, 12.3], [8.574, 0.166, 7.584], [5.81, 7.737, 14.561], [7.752, 3.458, 8.149], [4.963, 9.856, 10.422], [7.121, 2.37, 9.265], [5.137, 1.931, 11.615], [8.943, 1.216, 11.514], [7.122, 0.737, 7.057], [2.515, 6.272, 5.954], [0.587, 4.054, 7.578], [2.923, 6.756, 12.693], [5.734, 2.299, 13.068], [3.44, 5.79, 9.927], [2.121, 0.061, 5.654], [1.067, 1.28, 5.989], [6.541, 6.792, 12.08], [4.037, 5.784, 5.478], [10.129, 0.573, 5.655], [3.999, 8.511, 10.352], [3.575, 5.255, 8.406], [0.416, 9.106, 7.079], [7.549, 5.944, 13.014], [7.108, 8.424, 6.658], [8.048, 0.867, 15.184], [5.492, 5.781, 6.292], [1.964, 9.177, 6.529], [6.475, 9.606, 9.956], [7.371, 7.897, 15.112], [1.657, 3.068, 8.294], [7.347, 8.009, 8.218], [10.468, 3.068, 13.338], [7.242, 7.245, 10.715], [6.373, 9.893, 6.499], [5.251, 5.786, 11.833], [2.924, 4.411, 11.943], [10.408, 9.189, 10.935], [0.985, 2.749, 5.28], [1.237, 5.369, 5.406], [8.382, 1.766, 10.072], [6.233, 7.219, 6.026], [6.572, 4.59, 5.966], [0.334, 4.105, 5.977], [4.942, 8.917, 15.271], [9.38, 6.882, 16.928], [2.417, 8.291, 20.9], [0.654, 3.357, 22.715], [4.166, 7.177, 21.186], [5.911, 5.771, 20.701], [0.662, 1.724, 19.059], [4.076, 1.742, 19.048], [7.67, 0.55, 22.652], [5.755, 0.603, 18.584], [4.162, 3.361, 22.713], [0.66, 0.548, 22.657], [4.16, 1.926, 21.188], [9.499, 4.088, 17.151], [0.666, 7.174, 21.193], [9.531, 5.645, 18.507], [7.658, 3.36, 22.711], [0.758, 4.43, 18.935], [5.036, 6.333, 14.607], [2.434, 9.331, 16.936], [10.42, 2.135, 14.71], [9.408, 4.51, 22.288], [9.626, 1.56, 16.991], [5.855, 5.628, 18.647], [2.404, 0.514, 20.703], [9.57, 0.329, 18.67], [4.137, 9.745, 18.747], [7.741, 2.896, 16.996], [2.408, 4.509, 22.288], [2.415, 0.284, 18.5], [5.91, 3.042, 20.893], [0.525, 8.472, 16.728], [4.158, 5.801, 22.654], [0.656, 1.924, 21.186], [4.172, 8.609, 22.715], [7.624, 7.963, 17.138], [0.718, 6.932, 18.811], [5.911, 4.511, 22.282], [7.665, 8.61, 22.713], [5.916, 8.294, 20.891], [4.257, 8.356, 17.251], [2.11, 4.356, 16.787], [9.409, 5.77, 20.707], [2.424, 5.71, 18.457], [4.134, 3.878, 15.146], [9.419, 9.762, 22.284], [9.419, 8.292, 20.899], [7.296, 4.283, 18.383], [2.349, 1.742, 17.019], [6.289, 9.454, 17.591], [0.67, 8.607, 22.72], [0.828, 7.246, 15.142], [3.932, 3.038, 16.888], [0.704, 3.074, 17.471], [7.661, 1.926, 21.182], [5.919, 9.759, 22.283], [7.717, 6.878, 19.02], [5.842, 6.88, 17.124], [5.913, 0.517, 20.701], [7.657, 5.802, 22.66], [7.666, 7.177, 21.187], [4.162, 0.55, 22.656], [2.407, 3.038, 20.903], [9.414, 0.517, 20.696], [2.402, 5.766, 20.705], [0.712, 9.696, 18.67], [5.761, 1.985, 17.026], [4.235, 4.458, 18.298], [9.027, 9.334, 17.535], [0.66, 5.799, 22.665], [2.417, 9.76, 22.288], [7.685, 1.408, 18.938], [9.408, 3.044, 20.894], [10.464, 10.0, 15.485], [2.718, 5.889, 14.778], [5.208, 0.263, 11.771], [4.117, 6.97, 19.086], [6.514, 0.188, 13.784], [6.05, 8.148, 12.942], [5.971, 4.379, 13.948], [7.291, 3.832, 15.438], [0.034, 4.647, 13.663], [9.732, 6.711, 13.678]]}, "structure_after_r2SCAN": {"cell_angstrom": [10.5, 10.5, 28.0], "elements": "Si O Si O O O O O O Si O O Si O O O Si O O O Si O O O Si O O O O O Si O Si Si Si Si Si Si O O O O O Si Si O O O Si O O Si O Si Si O O Si O Si O O O O Si O O O O O Si O O O O Hf O O O O Hf O O Hf O Hf Hf O O O O O Hf O Hf O Hf O Hf Hf Hf O Hf O Hf O Hf O Hf O O Hf O O Hf O Hf O O O O O O Hf Hf Hf Hf O O O O Hf O O O O O O O O O Hf O O O Gd O O Gd O Gd O O Gd", "tags": "1101011001111011100000001111101011110001110010010010100110011011100100011222211212221212111121121112121222112221121122111211122112222222111122121111111111", "positions_angstrom": [[9.59, 1.23, 15.315], [2.929, 7.192, 16.63], [9.562, 9.841, 6.567], [10.282, 8.334, 12.102], [8.583, 8.67, 5.959], [9.3, 2.808, 12.245], [1.343, 2.785, 12.55], [3.155, 3.699, 8.122], [9.185, 4.072, 5.862], [3.623, 5.961, 11.474], [1.436, 9.314, 10.114], [10.31, 0.462, 11.219], [7.708, 8.547, 9.678], [2.905, 9.26, 7.855], [3.908, 0.27, 9.554], [5.946, 2.789, 10.374], [2.897, 9.448, 9.456], [1.441, 1.63, 7.558], [7.373, 2.01, 6.042], [2.531, 6.176, 7.572], [7.741, 3.559, 6.493], [5.068, 5.57, 7.852], [2.299, 7.861, 5.632], [6.284, 1.317, 8.313], [2.336, 3.141, 11.357], [1.516, 3.097, 9.932], [9.235, 9.024, 9.816], [3.541, 2.097, 11.33], [8.028, 0.482, 12.423], [8.574, 0.166, 7.584], [5.68, 8.022, 14.346], [7.752, 3.458, 8.149], [5.044, 9.914, 10.395], [7.088, 2.404, 9.249], [5.113, 2.011, 11.56], [8.989, 1.37, 11.5], [7.122, 0.737, 7.057], [2.515, 6.272, 5.954], [0.587, 4.054, 7.578], [2.893, 6.893, 12.521], [5.684, 2.424, 13.012], [3.4, 5.857, 9.877], [2.121, 0.061, 5.654], [1.067, 1.28, 5.989], [6.551, 6.965, 11.98], [4.037, 5.784, 5.478], [10.129, 0.573, 5.655], [4.063, 8.576, 10.332], [3.575, 5.255, 8.406], [0.416, 9.106, 7.079], [7.504, 6.184, 13.014], [7.108, 8.424, 6.658], [7.977, 1.324, 15.182], [5.492, 5.781, 6.292], [1.964, 9.177, 6.529], [6.562, 9.662, 9.955], [7.218, 8.42, 14.883], [1.657, 3.068, 8.294], [7.347, 8.009, 8.218], [10.487, 3.346, 13.221], [7.389, 7.318, 10.673], [6.373, 9.893, 6.499], [5.289, 5.941, 11.69], [3.126, 4.459, 11.904], [10.463, 9.361, 10.882], [0.985, 2.749, 5.28], [1.237, 5.369, 5.406], [8.322, 1.796, 10.076], [6.233, 7.219, 6.026], [6.572, 4.59, 5.966], [0.334, 4.105, 5.977], [4.766, 9.19, 15.024], [9.211, 7.204, 16.604], [2.365, 8.742, 20.642], [0.602, 3.809, 22.457], [4.114, 7.628, 20.928], [5.86, 6.222, 20.443], [0.619, 2.15, 18.858], [4.034, 2.171, 18.8], [7.618, 1.002, 22.394], [5.715, 1.014, 18.333], [4.11, 3.813, 22.455], [0.608, 1.0, 22.399], [4.108, 2.377, 20.93], [9.443, 4.449, 16.964], [0.614, 7.626, 20.935], [9.436, 6.044, 18.231], [7.606, 3.811, 22.453], [0.688, 4.888, 18.707], [4.984, 6.589, 14.456], [2.367, 9.707, 16.764], [10.387, 2.468, 14.612], [9.356, 4.961, 22.03], [9.632, 1.941, 16.85], [5.814, 6.043, 18.413], [2.352, 0.965, 20.445], [9.526, 0.709, 18.464], [4.103, 10.187, 18.502], [7.711, 3.249, 16.756], [2.356, 4.96, 22.03], [2.363, 0.688, 18.282], [5.858, 3.493, 20.635], [0.5, 8.79, 16.61], [4.106, 6.252, 22.396], [0.604, 2.375, 20.928], [4.12, 9.06, 22.457], [7.542, 8.377, 16.9], [0.628, 7.378, 18.447], [5.859, 4.962, 22.024], [7.614, 9.061, 22.454], [5.864, 8.745, 20.633], [4.19, 8.755, 17.033], [2.08, 4.733, 16.621], [9.357, 6.221, 20.449], [2.388, 6.114, 18.229], [4.08, 4.164, 15.013], [9.367, 10.213, 22.026], [9.368, 8.743, 20.641], [7.224, 4.708, 18.099], [2.284, 2.133, 16.827], [6.215, 9.894, 17.279], [0.619, 9.058, 22.462], [0.811, 7.573, 15.064], [3.871, 3.406, 16.766], [0.653, 3.477, 17.287], [7.609, 2.377, 20.924], [5.867, 10.21, 22.025], [7.653, 7.3, 18.778], [5.786, 7.295, 16.899], [5.861, 0.968, 20.443], [7.605, 6.254, 22.402], [7.614, 7.628, 20.929], [4.111, 1.002, 22.398], [2.355, 3.489, 20.645], [9.362, 0.968, 20.438], [2.35, 6.217, 20.447], [0.676, 10.123, 18.494], [5.711, 2.396, 16.816], [4.181, 4.892, 18.113], [8.957, 9.642, 17.472], [0.608, 6.25, 22.407], [2.365, 10.211, 22.03], [7.637, 1.813, 18.698], [9.356, 3.495, 20.636], [10.333, 10.316, 15.379], [2.657, 6.158, 14.626], [5.29, 0.364, 11.712], [4.069, 7.414, 18.855], [6.504, 0.374, 13.815], [5.946, 8.33, 12.716], [5.874, 4.575, 13.756], [7.325, 4.198, 15.21], [0.066, 4.926, 13.542], [9.656, 6.973, 13.66]]}, "run_times": ["melt and quench of 2 cells with the learned potential PET-MAD, 64 runs (154 atoms): 1,945 to 4,539 s each on 4 vCPUs (AMD EPYC, Intel Xeon).", "r²SCAN relaxation in VASP, 128 runs (154 atoms): 628 to 22,147 s each on 16 vCPUs (AMD EPYC, Intel Xeon).", "HSE06 single point in VASP, 4 runs (154 atoms): 990 to 1,889 s each on 16 vCPUs (AMD EPYC)."]}